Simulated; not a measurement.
{"formula": "C5H18Cl3N5O3RuS", "space_group": "P2_1", "property": "Mössbauer parameters", "of": {"nucleus": "99Ru"}, "method": {"name": "r²SCAN+rVV10", "program": "dft", "known_error": "In our tests its isomer shifts missed 11 measured ones by 0.06 mm/s on average, of a range of 1.9."}, "notes": ["The parameters are for atoms at rest. Velocities are for the γ ray of 89.4 keV. The coupling is eQVzz, for the excited level's tabulated quadrupole moment Q of +231 mb (Stone, IAEA, INDC(NDS)-0833, 2021).", "The isomer shift is against Ru metal, from the density at the nucleus by a straight line that is fitted to the measured shifts of 11 sites. Four of those are complex ions, which we calculated in salts of our own choice. We haven't compared this nucleus's calculated couplings with measured ones.", "Where the asymmetry is near 1, the signs and Vzz's axis say little.", "The remaining notes are on the crystal's structure and ground state.", "In a crystal of molecules, the gap in r²SCAN+rVV10 was typically 35 to 45% narrower than by G₀W₀ in our tests."], "structure": {"cell": {"a": 7.039, "b": 10.532, "c": 9.916, "beta": 91.88}, "sites": [["Ru", "2a", 0.2154, -0.0004, 0.3117], ["C", "2a", 0.2953, 0.9359, 0.0203], ["C", "2a", 0.3832, 0.9341, 0.8979], ["C", "2a", 0.3887, 0.5813, 0.0078], ["C", "2a", 0.4536, 0.5063, 0.1146], ["C", "2a", 0.4856, 0.577, 0.889], ["O", "2a", 0.1089, 0.4242, 0.4955], ["O", "2a", 0.1205, 0.0721, 0.6094], ["O", "2a", 0.3793, 0.2558, 0.7431], ["N", "2a", 0.0336, 0.5322, 0.8086], ["N", "2a", 0.193, 0.8003, 0.2844], ["N", "2a", 0.2534, 0.2002, 0.3199], ["N", "2a", 0.3605, 0.0039, 0.1268], ["N", "2a", 0.4815, 0.9666, 0.4128], ["H", "2a", -0.0006, 0.5898, 0.8876], ["H", "2a", 0.0906, 0.7712, 0.2156], ["H", "2a", 0.1309, 0.581, 0.7546], ["H", "2a", 0.0959, 0.4522, 0.8482], ["H", "2a", 0.1603, 0.2468, 0.3791], ["H", "2a", 0.1667, 0.8809, 0.0324], ["H", "2a", 0.1683, 0.7555, 0.3736], ["H", "2a", 0.3212, 0.7662, 0.2549], ["H", "2a", 0.2636, 0.6404, 0.0159], ["H", "2a", 0.3105, 0.2553, 0.8275], ["H", "2a", 0.3869, 0.2266, 0.3529], ["H", "2a", 0.2323, 0.2375, 0.2251], ["H", "2a", 0.3096, 0.195, 0.6872], ["H", "2a", 0.3251, 0.8778, 0.8147], ["H", "2a", 0.4395, 0.4044, 0.6422], ["H", "2a", 0.4372, 0.6331, 0.8028], ["H", "2a", 0.4629, 0.923, 0.5031], ["H", "2a", 0.563, 0.0456, 0.4308], ["S", "2a", 0.0655, 0.9968, 0.4909], ["Cl", "2a", 0.1205, 0.2586, 0.9895], ["Cl", "2a", 0.2627, 0.7342, 0.6047], ["Cl", "2a", 0.3294, 0.501, 0.2605]], "relaxed_in": "r²SCAN+rVV10", "starting_structure": "a measured one from the Crystallography Open Database"}, "values": {"sites": {"Ru": {"isomer_shift_mm_per_s": -0.4, "quadrupole_coupling_mm_per_s": -0.73, "Vzz_1e21_V_per_m2": -9.45, "asymmetry": 0.9, "Vzz_axis": "at 90° to its shortest bond (to S)"}}}, "ground_state": {"method": "r²SCAN+rVV10", "program": "dft", "energy_above_hull_meV_per_atom": 160, "magnetic_order": "none"}, "notes_on_the_results": {"notes": ["By Löwdin's projections, Ru's d orbitals hold 6.98 electrons, and dxy + dx²−y² − (dxz + dyz)/2 − dz² is −0.27, with z along the axis of Vzz. These counts move charge from anions to cations, so they compare only between sites with like neighbours, and to about 0.03 electron. A positive imbalance makes Vzz more positive, but uneven p orbitals, which aren't counted, often outweigh it."]}, "run_times": {"this_property": ["r²SCAN+rVV10 single point with electric field gradients (72 atoms, 60 k-points): 30 s on 16 vCPUs (AMD EPYC).", "r²SCAN+rVV10 single point (72 atoms, 60 k-points): 83 s on 16 vCPUs (Intel Xeon).", "Together these used 30 vCPU-minutes."]}}